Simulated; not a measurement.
{"formula": "YInTeO6", "space_group": "P312", "property": "elastic stiffness", "method": {"name": "r²SCAN, from the stresses under strains of about 1% with the atoms relaxed, at 0 K", "program": "dft", "known_error": "In our tests of r²SCAN on semiconductors and insulators without moments, the bulk modulus was typically 6% from the measured one (167 crystals), and the shear modulus 4%, mostly too high (57)."}, "notes": ["The constants are the independent ones, in Voigt's notation, with x along a and y in the plane of a and b.", "The first three moduli are a polycrystal's, as Hill's means of Reuss's and Voigt's bounds, and they give the sound speeds and the Debye temperature. The hydrostatic bulk modulus is a single crystal's, in the limit of zero pressure. The minimum conductivity is Cahill's estimate of what vibrations alone would carry in the same solid fully disordered, at high temperature, and isn't the crystal's.", "An elastically stable crystal can still have unstable vibrations.", "The values leave out spin–orbit coupling.", "The remaining notes are on the crystal's structure and ground state.", "The gap in r²SCAN is typically 20 to 30% too narrow, by our tests."], "structure": {"cell": {"a": 5.337, "c": 4.815}, "sites": [["Y", "1a", 0, 0, 0], ["In", "1d", "1/3", "2/3", 0.5], ["Te", "1f", "2/3", "1/3", 0.5], ["O", "6l", 0.3691, 0.0316, 0.7257]], "relaxed_in": "r²SCAN", "starting_structure": "a calculated one from the Alexandria database"}, "values": {"bulk_modulus_GPa": 149, "shear_modulus_GPa": 69.7, "young_modulus_GPa": 181, "poisson_ratio": 0.3, "elastically_stable": true, "elastic_constants_GPa": {"C11": 278, "C12": 137, "C13": 98.9, "C33": 172, "C44": 78.3, "C15": -14.0}, "density_g_per_cm3": 5.98, "hydrostatic_bulk_modulus_GPa": 142, "bulk_modulus_bounds_GPa": [142, 155], "shear_modulus_bounds_GPa": [67.7, 71.6], "universal_anisotropy_index": 0.38, "bulk_over_shear_modulus": 2.14, "young_moduli_along_x_y_z_GPa": [188, 188, 124], "linear_compressibilities_along_x_y_z_per_TPa": [1.41, 1.41, 4.21], "longitudinal_sound_speed_km_per_s": 6.36, "transverse_sound_speed_km_per_s": 3.41, "mean_sound_speed_km_per_s": 3.81, "debye_temperature_K": 480, "minimum_lattice_thermal_conductivity_W_per_m_K": 1.3}, "ground_state": {"method": "r²SCAN", "program": "dft", "energy_above_hull_meV_per_atom": 41, "magnetic_order": "none"}, "run_times": {"this_property": ["r²SCAN relaxation in a fixed cell for the elastic constants, 4 runs (9 atoms, 150 k-points): from 9 s (5 steps) to 12 s (4 steps) on 16 vCPUs (AMD EPYC), summing to 41 s.", "r²SCAN relaxation in a fixed cell for the elastic constants (9 atoms, 150 k-points, 1 step): 9 s on 4 vCPUs (AMD EPYC).", "Together these used 12 vCPU-minutes."]}}